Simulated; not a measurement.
{"formula": "MoO3", "space_group": "R3c", "property": "dielectric response", "method": {"name": "r²SCAN perturbation theory, at 0 K", "program": "dft"}, "notes": ["The indices and the reflectance, at normal incidence, hold well below the gap and above the vibrations, and the polarisability is by Clausius and Mossotti's relation. A single permittivity is a mean over directions, and the single index and the reflectance follow from the mean electronic permittivity. The principal indices are listed lowest first, and the birefringence is their spread.", "Tensors have x along a and y in the plane of a and b, and a Born tensor is that of the atom at its site's listed position, with a row for each direction of the field.", "The listed frequencies are harmonic, at Γ and transverse, with each degenerate set given once. Stability away from Γ wasn't calculated.", "The static permittivity is for a cell that keeps its shape, so it leaves out any part from a piezoelectric strain.", "The remaining notes are on the crystal's structure and ground state.", "The gap in r²SCAN is typically 20 to 30% too narrow, by our tests."], "caution": "The crystal's structure or ground state is in some doubt; see the notes after the results.", "structure": {"cell": {"a": 5.266, "c": 13.459}, "sites": [["Mo", "6a", 0, 0, 0], ["O", "18b", 0.0002, 0.4286, 0.2747]], "relaxed_in": "r²SCAN", "starting_structure": "a calculated one from the Alexandria database"}, "values": {"static_permittivity": 20.0, "electronic_permittivity": 5.23, "ionic_permittivity": 14.7, "refractive_index": 2.29, "principal_refractive_indices": [2.127, 2.362, 2.362], "birefringence": 0.235, "reflectance_below_the_gap": 0.153, "electronic_polarisability_Å3_per_formula_unit": 7.52, "static_permittivity_tensor": [[24.6, 0, 0], [0, 24.6, 0], [0, 0, 10.8]], "electronic_permittivity_tensor": [[5.58, 0, 0], [0, 5.58, 0], [0, 0, 4.52]], "born_charges_e": [{"site": "Mo", "mean": 7.36, "tensor": [[8.15, -1.29, 0], [1.29, 8.15, 0], [0, 0, 5.78]]}, {"site": "O", "mean": -2.45, "tensor": [[-3.81, -1.32, 1.79], [-1.45, -1.62, 0.97], [1.41, 0.8, -1.93]]}], "infrared_active_frequencies_cm-1": [72, 162, 229, 292, 335, 338, 415, 690, 812, 833], "permittivity_that_each_adds": [6.07, 0.43, 0.09, 0.96, 1.16, 2.44, 0.02, 3.06, 0.49, 0.02], "other_optical_frequencies_cm-1": [227, 363, 415, 1021], "highest_polar_longitudinal_frequency_cm-1": 966}, "measured": ["Measured on MoO3 (Pnma): electronic permittivity 5.31.", "Measured on MoO3 (Pnma): electronic permittivity 5 (300 K, average over directions).", "Measured on MoO3 (Pnma): electronic permittivity 5.7.", "Measured on MoO3 (Pnma): highest zone-centre phonon 1004 cm⁻¹ (298 K, b_u Mo-O stretch, infrared).", "Measured on MoO3 (alpha, orthorhombic layered, Pnma): highest zone-centre phonon 992 cm⁻¹ (300 K, micro-Raman).", "Measured on MoO3 (orthorhombic alpha, Pnma): highest zone-centre phonon 994 cm⁻¹ (powder, micro-Raman).", "Measured on MoO3 (Pnma): refractive index 2.3.", "Measured on MoO3 (Pnma): static permittivity 35 (298 K).", "Measured on MoO3 (Pnma): static permittivity 18 (298 K, at 1-40 kHz)."], "ground_state": {"method": "r²SCAN", "program": "dft", "energy_above_hull_meV_per_atom": 14, "magnetic_order": "none"}, "notes_on_the_results": {"notes": ["Of the 14.7 that the ions add to the mean permittivity, 6.07 comes from the vibration at 72 cm⁻¹ (kinetic energy 87% O and 13% Mo), 3.06 from that at 690 cm⁻¹ (92% O) and 2.44 from that at 338 cm⁻¹ (79% O and 21% Mo). The polar vibrations' mean frequency, weighted by what each adds and taken over inverse squares, is 109 cm⁻¹.", "The lowest optical vibration's kinetic energy is 87% O and 13% Mo, and the highest one's 97% O.", "The remaining notes are on the crystal's structure and ground state.", "The crystal's relaxation began in space group Cc with 8 atoms in the primitive cell, and ended within 0.03 Å of the higher symmetry of space group R3c.", "The crystal lies 14 meV per atom above another structure of this formula, one from the Materials Project in space group P2_1/c."], "on_the_method": {"known_error": "In our tests against measurements, in r²SCAN, electronic permittivities over 5, in transition metals' compounds, were typically 16% too high (12 crystals), and static ones under 20 in those compounds were 13% off (10, mostly measured at room temperature)."}}, "run_times": {"this_property": ["r²SCAN DFPT Γ-point phonons, permittivity and Born charges with their ground state (8 atoms, 5×5×5 k-mesh, further k-points of its own for the field's response): 17 s on 16 vCPUs (AMD EPYC).", "r²SCAN DFPT Γ-point phonons with their ground state (8 atoms, 8×8×8 k-mesh): 28 s on 16 vCPUs (AMD EPYC).", "Together these used 12 vCPU-minutes."]}}